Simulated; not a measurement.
{"title": "A matched pair for the selective deposition of Ru: Ru(PhEt)(Et-chd), with aniline as the inhibitor, on TiN(100) and on SiO₂", "precursor": "Ru(PhEt)(Et-chd) [(1-ethyl-1,4-cyclohexadiene)(ethylbenzene)ruthenium]", "inhibitor": "aniline", "co-reactant": "H₂ [hydrogen]", "series": ["Selective deposition: each precursor, after aniline, on two surfaces. The first is bare TiN(100), and the second is amorphous SiO₂ with 4.1 OH per nm²", "Selective deposition: Ru(PhEt)(Et-chd) [(1-ethyl-1,4-cyclohexadiene)(ethylbenzene)ruthenium], after each inhibitor, on two surfaces. The first is bare TiN(100), and the second is amorphous SiO₂ with 4.1 OH per nm²"], "method": "Plane-wave PAW DFT, on periodic slabs. Learned potentials quenched any glass and proposed the poses and paths, and r²SCAN+rVV10 refined the lowest, so it gives the structures, bond lengths and charges. The other functionals' energies are single points on those structures, with hybrids only where the slab has a gap. A lower pose or path may exist, and only a few sorts of first reaction were searched. On a layer those were up to three sorts at what is left of the surface, and one attack on the inhibitor.", "known_errors": "Such calculations failed our test of whether they predict a measured selectivity. A kinetic rule, which we fixed beforehand, turned their energies into a call of growth on one surface, on the other, or with no selectivity. It was right for 22 of 50 published cases (44%), where always saying “no selectivity” is right for 25. Of the 25 selective cases it got 6 and had 3 backwards, and it called 9 of the other 25 selective. Where all the functionals agreed it was right for 19 of 38. On 24 further cases it got 11, as does that same guess. This tests the slabs, the energies and that rule together, and says nothing of any one energy's accuracy. The simpler comparisons of rates that are given here weren't tested themselves, and neither they nor the methods' agreement should be read as a forecast of whether or where a film grows. Each surface is one small, ideal patch, which is taken to stay as it is. A rate is that of the most reactive site that was found, however scarce, so a face with few such sites can seem as reactive as one with many. Steps, grain boundaries, dirt, later reactions, the precursor's decomposition in the gas and the growth of nuclei are left out, so a ratio of first steps' rates isn't a film's selectivity. This method's transition states missed our check against measurements: r²SCAN+rVV10 put 18 of 19, mostly of small molecules on silicon and metals, lower against the gas than experiments do, and was off by 0.38 eV on average (76% of their mean size, or 3.7 decades in a rate at 250 °C), and rev-vdW-DF2 by 0.30 eV (59%). A second check judged r²SCAN+rVV10's mean errors by pass marks that we fixed beforehand. Its measurements are mostly of small molecules, and its desorptions mostly of weakly bound ones, near 200 K. The 55 free-energy barriers to desorption from metals were 22% off, mostly too high, which passes, but is no better than guessing one value for all (rev-vdW-DF2 was 30% off, mostly too low, and misses). Without Au and Ag r²SCAN+rVV10's error is 32%, which would miss. The 31 on bare oxides and graphite were 18% off, which passes (rev-vdW-DF2 was 29% off, and misses). The 20 prefactors of desorption were 1.5 decades off, mostly too high, which only just passes, but is no better than guessing one value for all. The 16 free-energy barriers to a first reaction on metals were 26% off, mostly too low, which misses (rev-vdW-DF2 was 26% off, mostly too low, and misses). The 14 free-energy barriers to a layer's decomposition on metals were 51% off, mostly too high, which misses, and is no better than guessing one value for all (rev-vdW-DF2 was 50% off, and misses). The worst was four times too high, in a perfect layer that left its fragments no free site, and 3 more layers gave no value. The 10 chances that a precursor reacts at a collision were 4.2 decades off, too high in 8, which misses, and is no better than guessing one value for all (rev-vdW-DF2 was 4.0 decades off, too high in 8, and misses). About half of those references are our estimates from the dose that saturates a face, whereas the calculation is for its best site. The 12 chances that H₂ or CH₄ reacts at a collision with a metal were 1.6 decades off, too high in 12, which passes (rev-vdW-DF2 was 1.0 decades off, too high in 10, and passes). The 43 full layers' densities were 27% off, which misses. On metals the outcome was right for 42 of 43 molecules that react on heating, and 18 of 27 that leave whole, which misses. Another 5 of its slowest cases hadn't ended. No rate was checked for a precursor of Mo, Ru or Hf, on a native oxide, or for any precursor on a layer. The SiO₂ slab isn't in its lowest form. The values here count from the slab as it was prepared, unless they say otherwise.", "definitions": "Energies are electronic ones, in eV, with no zero-point term. A binding energy, a top and a reaction energy count from the surface and the molecule apart, and are negative where they lie lower. A reaction's top is its highest saddle, or what stands in for one, and its products may lie higher still. Its barrier is that top above the whole molecule's bound state, as it's given. No barrier was searched between that state and the gas or a path's start, so the desorption barrier is taken as the binding's size. A reaction's values are those of the site where its path was followed, and its product may lie lower at another. A table of the fastest reaction's rates takes each method's own fastest at each temperature. But on a layer each reaction's way in from the gas was followed too, and gives the top where it's the harder step. A layer's loss counts from the intact layer, with any co-reactant apart. It's that of one of the better-held molecules, so a weaker one may go sooner, and the last ones later. A method that has no value for it is given r²SCAN+rVV10's in the fates. Those and the uptakes are a freshly dosed layer's, before any co-reactant. A star marks what is bound to the surface, and ·H a molecule or ligand that has taken up a hydrogen.", "rates": {"about": "Rates are by transition-state theory, from each named method's energies on r²SCAN+rVV10's structures, with a value for each temperature. The spread is the range of the methods' logarithms. rev-vdW-DF2 and optB88-vdW are close kin, so their agreement shows little. Gases are ideal, with their translation, rigid rotation, symmetry number and spin. Calculated vibrations are r²SCAN+rVV10's harmonic ones, of the whole molecule and of the surface's light atoms that it engages. A small imaginary one counts as real, and any under 50 cm⁻¹ is raised to that. Estimated vibrations come from a rule of ours, which turns a gas's rigid motions into soft vibrations and is fitted to calculated ones, so their prefactors are only typical ones. On 919 calculated states, most of them outside that fit, it misses the free energy's thermal part by 12% on average (about 13-fold in a rate at 280 °C), and by far more with bulky ligands, so it's shifted to match a like calculated state where there is one. For a bulky precursor that is bonded or reacting on an insulator's layer, that shift instead comes from fits of ours to how tightly its structure is held, made on about 4,000 calculated states. With each face left out in turn, they miss those states' thermal part by 5% on average (about threefold in a rate at 250 °C). They're less sure in the most crowded states, and at a top that is no saddle. On a conductor's layer the same fits are used, and are less sure, since they were made on insulators. They're corrected there by half of their mean miss on the clean face, for that precursor or else for others. Every site is taken to cover 0.2 nm², to match the calculated one, to ignore its neighbours and to trap each molecule that strikes it while it's empty. Desorption follows from that by detailed balance. “At once” marks a constant over kT/h, about 10¹³ s⁻¹, where this theory fails and no spread is given. A reaction's rate is how fast an unreacted site is converted for good, if that were its only reaction. A product can fall back until its by-product leaves, or until a further step uses it up, which is assumed to take a second. Only the time that a site spends unreacted is counted, so a rate can exceed that step's. A layer's group that leaves as a molecule counts as lost only once it's in the gas. An H atom that splits off an arriving molecule on a metal is assumed not to return. The rate includes the wait for a molecule, so it can't exceed the collisions, and methods that all reach that limit may still differ on the barrier. Tunnelling, other conformers and a weakly bound molecule's free gliding are left out, so the spread isn't the whole error. These are single steps on an ideal face, and not rates of growth.", "celsius": [150, 250, 350], "pressures_Pa": {"precursor": 10, "inhibitor": 100, "co-reactant": 100}}, "surfaces": {"TiN(100)": {"is": "bare TiN(100)", "work_function_eV": {"r²SCAN+rVV10": 2.79}}, "SiO₂": {"is": "amorphous SiO₂ with 4.1 OH per nm²", "note": "This is one patch of 1.5 nm² of one glass, whose sites differ from each other and from other patches'. It has strained small rings, and hollows about 5 Å deep.", "its_form_here": "These are the values of another form of the surface, 0.02 eV below the prepared one in r²SCAN+rVV10, to which it relaxed once a molecule was taken off.", "slab's_band_edges_from_the_vacuum_eV": {"r²SCAN+rVV10": {"highest_filled": -7.92, "lowest_empty": -1.73}, "HSE06-D3(BJ)": {"highest_filled": -8.86, "lowest_empty": -1.54}}}}, "precursor_on_the_clean_surfaces": {"TiN(100)": {"cell": "1.16 nm², 104 atoms before the gas, 3×3 k-points and 510 eV", "doubts": ["Some of these results are doubtful; see the notes after them."], "whole_molecule": {"shortest_distances_Å": {"its H to the face's Ti": 2.38}, "its_most_stretched_bond": "Ru–C, by 4%", "bader_charge_of_the_bound_molecule_e": -0.11, "binding_energy_eV": {"r²SCAN+rVV10": -1.24, "rev-vdW-DF2": -1.01, "optB88-vdW": -1.31, "spread": "0.30 eV (24%)"}, "vibrations": "calculated", "desorption": {"log10_prefactor_per_second_at_250_C": 18.2, "log10_rate_constant_per_second": {"r²SCAN+rVV10": [4.2, 6.9, 8.7], "rev-vdW-DF2": [7.0, 9.2, 10.6], "optB88-vdW": [3.4, 6.2, 8.1], "spread": [3.0, 2.5]}}}, "fastest_reaction_by_r²SCAN+rVV10_at_250_C": {"equation": "Ru(PhEt)(Et-chd) → Ru(PhEt)* + Et-chd*", "doubts": ["Some of these results are doubtful; see the notes after them."], "sort": "scission of its Ru–Et-chd bond", "lengths_at_its_top_Å": {"Ru–C, parting": 2.12}, "bader_charge_of_the_gas's_atoms_at_its_end_e": -0.46, "reaction_energy_eV": {"r²SCAN+rVV10": -2.43, "rev-vdW-DF2": -2.07, "optB88-vdW": -2.49, "spread": "0.42 eV (17%)"}, "vibrations": "calculated", "log10_prefactor_per_second_at_250_C": 13.0, "notes_on_the_results": {"doubts": ["Another proposed path, which might be lower, came to nothing in DFT.", "Its saddle is very loose, or another motion's.", "On its path the molecule comes near its periodic image, so the values include that contact.", "Its reaction energy is that of a lower form of the product, to which no way was calculated."]}}, "other_reactions": [{"equation": "Ru(PhEt)(Et-chd) → Ru(Et-chd)* + PhEt*", "notes_on_the_results": {"doubts": ["No path was found."]}}], "notes_on_the_results": {"doubts": ["The bound molecule comes within 2.4 Å of its periodic image, so its energy includes that contact.", "The lowest pose, at -1.90 eV in r²SCAN+rVV10, has one of the molecule's own bonds open. It isn't taken as the bound molecule, as a reaction's path opens such a bond on its way. That can be easy, and a molecule that settles in that pose is held more firmly, and may face higher barriers, than is given.", "No result was reached for scission of its Ru–PhEt bond, which might be fast."]}}}, "inhibitor_on_the_clean_surfaces": {"TiN(100)": {"cell": "1.16 nm², 104 atoms before the gas, 3×3 k-points and 510 eV", "whole_molecule": {"shortest_distances_Å": {"its N to the face's Ti": 2.37}, "bader_charge_of_the_bound_molecule_e": -0.05, "binding_energy_eV": {"r²SCAN+rVV10": -1.35, "rev-vdW-DF2": -1.16, "optB88-vdW": -1.31, "spread": "0.19 eV (14%)"}, "vibrations": "calculated", "desorption": {"log10_prefactor_per_second_at_250_C": 17.6, "log10_rate_constant_per_second": {"r²SCAN+rVV10": [2.8, 5.7, 7.6], "rev-vdW-DF2": [5.0, 7.5, 9.1], "optB88-vdW": [3.2, 6.0, 7.9], "spread": [2.2, 1.8, 1.5]}}}, "fastest_reaction_by_r²SCAN+rVV10_at_250_C": {"equation": "aniline → NHPh* + H*, by N–H scission, with the H going to the face's N", "doubts": ["Some of these results are doubtful; see the notes after them."], "sort": "scission of its N–H bond at the face's N", "lengths_at_its_top_Å": {"N–H, parting": 1.37, "H–N, forming": 1.25}, "bader_charge_of_the_gas's_atoms_at_its_end_e": -0.31, "reaction_energy_eV": {"r²SCAN+rVV10": -0.71, "rev-vdW-DF2": -0.42, "optB88-vdW": -0.57, "spread": "0.29 eV (41%)"}, "vibrations": "calculated and estimated", "log10_prefactor_per_second_at_250_C": 12.7, "notes_on_the_results": {"doubts": ["By r²SCAN+rVV10 at 250 °C its H could return within a second, so its rate holds only if that H is carried off."]}}, "other_reactions": [{"equation": "aniline → C₆H₆N* + H*, by C–H scission, on the face's metal atoms", "doubts": ["Some of these results are doubtful; see the notes after them."], "r²SCAN+rVV10": {"reaction_energy_eV": -0.55}, "notes_on_the_results": {"doubts": ["Its reaction energy is that of a lower form of the product, to which no way was calculated."]}}, {"equation": "aniline → C₆H₆N* + H*, by C–H scission, with the H going to the face's N", "r²SCAN+rVV10": {"reaction_energy_eV": -0.03}, "notes_on_the_results": {"doubts": ["At 250 °C its product mostly falls back."]}}]}, "SiO₂": {"cell": "1.45 nm², 101 atoms before the gas, 1×1 k-points and 540 eV", "whole_molecule": {"shortest_distances_Å": {"its N to the face's H": 1.73}, "bader_charge_of_the_bound_molecule_e": 0.11, "binding_energy_eV": {"r²SCAN+rVV10": -1.13, "rev-vdW-DF2": -1.03, "optB88-vdW": -1.3, "HSE06-D3(BJ)": -1.16, "ωB97M-V": -1.17, "spread": "0.27 eV (24%)"}, "vibrations": "calculated", "desorption": {"log10_prefactor_per_second_at_250_C": 17.4, "log10_rate_constant_per_second": {"r²SCAN+rVV10": [7.5, 9.0], "rev-vdW-DF2": [6.3, 8.5, 9.9], "optB88-vdW": [5.8, 7.7], "HSE06-D3(BJ)": [7.2, 8.8], "ωB97M-V": [7.1, 8.7]}}}, "fastest_reaction_by_r²SCAN+rVV10_at_250_C": {"equation": "OH* + aniline → NHPh* + H₂O", "doubts": ["Some of these results are doubtful; see the notes after them."], "sort": "condensation of its N–H with the face's O–H group", "lengths_at_its_top_Å": {"N–H, parting": 1.34, "O–H, parting": 1.34, "Si–N, forming": 1.85, "H–O, forming": 1.18}, "desorption_barrier_of_the_by_product_eV": {"r²SCAN+rVV10": 0.5, "rev-vdW-DF2": 0.38, "optB88-vdW": 0.46, "HSE06-D3(BJ)": 0.39, "ωB97M-V": 0.47, "spread": "0.12 eV (24%)"}, "vibrations": "calculated", "log10_prefactor_per_second_at_250_C": 11.8, "notes_on_the_results": {"doubts": ["An approximate top stands in for its transition state, so its rate is rough.", "Its top is a saddle that a separate search of ours found, and wasn't converged again here."]}}, "other_reactions": [{"equation": "aniline → NHPh* + H*, by N–H scission, opening one of the face's Si–O bonds", "r²SCAN+rVV10": {"reaction_energy_eV": -0.46}, "notes_on_the_results": {"doubts": ["At 250 °C its product mostly falls back."]}}]}}, "inhibitor_layers": {"TiN(100)": {"form": "a layer of C₆H₆N from aniline, held by N–Ti bonds (aniline → C₆H₆N* + ½ H₂)", "doubts": ["Some of these results are doubtful; see the notes after them."], "molecules_in_the_cell": 8, "height_Å": 6.5, "bonds_to_the_face": {"N–Ti": {"for_each_molecule": 1.0, "mean_Å": 1.97}}, "share_of_the_face_hidden_from_above": 0.92, "widest_opening_from_above_Å": 0.9, "widest_opening_with_one_missing_Å": 2.0, "energy_of_adding_the_first_eV": {"r²SCAN+rVV10": -1.27, "rev-vdW-DF2": -0.99, "optB88-vdW": -1.19, "spread": "0.28 eV (22%)"}, "loss_by_H₂": {"equation": "C₆H₆N* + H₂ → aniline + H*", "note": "In r²SCAN+rVV10 its top is crossed far faster than this, and the rate is set by the escape of what leaves.", "reaction_energy_with_the_by_product_adsorbed_eV": {"r²SCAN+rVV10": -0.02, "rev-vdW-DF2": 0.06, "optB88-vdW": 0.09, "spread": "0.11 eV"}, "reaction_energy_with_the_by_product_in_the_gas_eV": {"r²SCAN+rVV10": 1.66, "rev-vdW-DF2": 1.6, "optB88-vdW": 1.86, "spread": "0.26 eV (16%)"}, "vibrations": "calculated", "log10_rate_per_molecule_per_second": {"r²SCAN+rVV10": [-11.3, -7.4, -4.8], "rev-vdW-DF2": [-10.7, -6.9], "optB88-vdW": [-13.8, -9.4, -6.5]}}, "notes_on_the_results": {"doubts": ["The program warned of the cell with 4 molecules (density in vacuum).", "The program warned of the cell with 5 molecules (density in vacuum).", "The program warned of the cell with 6 molecules (density in vacuum).", "The program warned of the cell with 7 molecules (density in vacuum).", "The program warned of the cell with 8 molecules (density in vacuum).", "The program warned of the cell with 9 molecules (density in vacuum).", "The program warned of the layer with a hole (density in vacuum)."]}}, "SiO₂": {"form": "a layer of C₆H₆N from aniline, held by N–Si bonds, in place of some of the face's OH (aniline + OH* → C₆H₆N* + H₂O)", "molecules_in_the_cell": 5, "molecules_per_nm2": 3.4, "bonds_to_the_face": {"N–Si": {"mean_Å": 1.7}}, "hydrogen_bonds": {"the face's O–H to its N": {"for_each_molecule": 0.2, "mean_Å": 1.78}, "its N–H to the face's O": {"for_each_molecule": 0.2, "mean_Å": 2.17}}, "share_of_the_face_hidden_from_above": 0.81, "widest_opening_from_above_Å": 3.2, "widest_opening_with_one_missing_Å": 4.3, "energy_of_adding_the_first_eV": {"r²SCAN+rVV10": 0.11, "rev-vdW-DF2": 0.12, "optB88-vdW": -0.07, "HSE06-D3(BJ)": -0.05, "ωB97M-V": 0.0, "spread": "0.19 eV (173%)"}, "notes_on_the_results": {"doubts": ["By r²SCAN+rVV10 this form wouldn't be taken up in 100 s at 100 Pa and then stay for a second, between 100 and 300 °C, so the layer may not form.", "At 200 °C, with the inhibitor at 100 Pa and what it gives off at 0.1 Pa, this layer's free energy is about 0.4 eV a cell above that of a layer of 1 molecule, by r²SCAN+rVV10 and a lone molecule's thermal terms. So it would fill only with more of the inhibitor, or less of that gas."]}}}, "precursor_on_a_full_layer": {"TiN(100)": {"cell": "1.78 nm², with 264 atoms in the slab and its layer, 2×2 k-points and a cutoff of 510 eV", "not_searched": ["The clean face's reaction Ru(PhEt)(Et-chd) → Ru(Et-chd)* + PhEt* wasn't searched here."], "whole_molecule": {"shortest_distances_Å": {"its H to an inhibitor's H": 2.17}, "height_of_its_Ru_above_the_undisturbed_layer's_highest_heavy_atom_Å": 3.8, "bader_charge_of_the_bound_molecule_e": 0.01, "binding_energy_eV": {"r²SCAN+rVV10": -0.6, "rev-vdW-DF2": -0.52, "optB88-vdW": -0.77, "spread": "0.25 eV (42%)"}, "vibrations": "estimated", "desorption": {"log10_rate_constant_per_second": {"r²SCAN+rVV10": ["at once", "at once", "at once"], "rev-vdW-DF2": ["at once", "at once", "at once"], "optB88-vdW": [11.3, 12.8, "at once"]}}}}, "SiO₂": "It wasn't calculated, since this layer isn't shown to stay at any of these temperatures, by any of the methods."}, "precursor_on_a_layer_with_one_molecule_missing": {"TiN(100)": {"cell": "1.78 nm², with 251 atoms in the slab and its layer, 2×2 k-points and a cutoff of 510 eV", "not_searched": ["The clean face's reaction Ru(PhEt)(Et-chd) → Ru(Et-chd)* + PhEt* wasn't searched here."], "whole_molecule": {"shortest_distances_Å": {"its H to an inhibitor's H": 2.28}, "height_of_its_Ru_above_the_undisturbed_layer's_highest_heavy_atom_Å": 2.3, "bader_charge_of_the_bound_molecule_e": 0.01, "binding_energy_eV": {"r²SCAN+rVV10": -0.86, "rev-vdW-DF2": -0.76, "optB88-vdW": -1.11, "spread": "0.35 eV (41%)"}, "vibrations": "estimated", "desorption": {"log10_prefactor_per_second_at_250_C": 19.1, "log10_rate_constant_per_second": {"r²SCAN+rVV10": [10.2, 11.9, 13.0], "rev-vdW-DF2": [11.4, 12.9, "at once"], "optB88-vdW": [7.2, 9.5, 11.0], "spread": [4.2, 3.4, null]}}}}, "SiO₂": "It wasn't calculated, since this layer isn't shown to stay at any of these temperatures, by any of the methods."}, "comparison": {"about": "These are calculated steps on ideal slabs, and no forecast of whether or where a film grows, even where the methods agree. A rule that we built on such steps called 22 of 50 published cases of selective deposition rightly (44%), where always saying “no selectivity” gets 25. What follows comes from the same states as the rates above. The precursor's uptake is how often an empty site gains it for at least a second. Where the bound molecule stays that long, every collision is assumed to count, less any that a calculated saddle before that state turns back. Otherwise it's the collisions times the chance of its likeliest reaction that leaves its central atom there. It has a range where a product can fall back or carry that atom off, or where the whole molecule, if it ignored its neighbours, would fill most sites but leaves within a second, as the further step that uses that state up takes a second or no time. Where r²SCAN+rVV10 has a by-product leave within that second, its calculated exit is the further step, and gives no range. By our own criterion the inhibitor stays where a lone molecule takes the layer's form within 100 s at 100 Pa, and then can't return to the gas within a second. A form that loses an H to a metal, or an acidic one to a bare metallic nitride's N or a metal's adsorbed O (whose hop to the metal is assumed), stays instead unless it's over 0.2 eV uphill in free energy, with that H adsorbed or gone as H₂ at 0.1 Pa, and always where we lack the H's energy. The layer is then taken to be complete, unless heat removes one of its molecules, or takes one over the top of a scission on a metal (other than a β hydrogen's), within a second, which may only thin it, and the precursor then has no rate. Nor has it where a form that wouldn't last crosses such a top, or loses one of two fragments other than H, sooner than it returns to the gas. Otherwise, where no form stays the surface is taken to be clean, though a few molecules may still break there, and where only another form does, whose layer wasn't calculated, the precursor has no rate. A layer is full by our own cut-off on what a further molecule gains, and a missing molecule's site is as it was before the inhibitor came. Further bonds, cross-links and reactions of a molecule's leftover ligands are left out, and only a few sorts of loss were searched. A form that has given off a by-product is assumed not to return, though on a hydroxylated oxide it might, by taking a neighbouring OH's proton.", "the_inhibitor's_fate": {"TiN(100)": {"note": "These leave out its decomposition, which has no calculated rate.", "r²SCAN+rVV10": ["stays unless it decomposes", "stays unless it decomposes", "stays unless it decomposes"], "rev-vdW-DF2": ["stays unless it decomposes", "stays unless it decomposes", "stays unless it decomposes"], "optB88-vdW": ["stays unless it decomposes", "stays unless it decomposes", "stays unless it decomposes"]}, "SiO₂": {"r²SCAN+rVV10": ["reacts too slowly to stay", "reacts too slowly to stay", "reacts too slowly to stay"], "rev-vdW-DF2": ["reacts too slowly to stay", "reacts too slowly to stay", "reacts too slowly to stay"], "optB88-vdW": ["reacts too slowly to stay", "reacts too slowly to stay", "reacts too slowly to stay"], "HSE06-D3(BJ)": ["reacts too slowly to stay", "reacts too slowly to stay", "reacts too slowly to stay"], "ωB97M-V": ["reacts too slowly to stay", "reacts too slowly to stay", "reacts too slowly to stay"]}}, "log10_of_the_precursor's_uptake_on_TiN(100)_over_that_on_SiO₂": {"without the inhibitor": {"r²SCAN+rVV10": ["-7.2 to -2.9", "-6.6 to 0.6", "-5.7 to 1.9"], "rev-vdW-DF2": ["-10.2 to -4.1", "-8.2 to -0.4", "-6.7 to 0.4"], "optB88-vdW": ["-4.9 to 0.9", "-5.7 to -1.1", "-5.6 to 0.3"], "spread": [5.3, 2.5, 1.6]}}, "at_250_C": {"the inhibitor": "By r²SCAN+rVV10, on TiN(100) the inhibitor stays unless it decomposes, and on SiO₂ it reacts too slowly to stay. On TiN(100) the layer's form lasts only if the H that it loses is carried off. On TiN(100) no rate is given for the layer's loss by heat. On SiO₂ the inhibitor would react in about 10^4.9 s, so a longer dose or a slightly lower barrier would leave some of it. On SiO₂ the inhibitor's own barrier is rough, as its top is no saddle.", "without the inhibitor": "By r²SCAN+rVV10, on TiN(100) the precursor is taken up by reacting (Ru(PhEt)(Et-chd) → Ru(PhEt)* + Et-chd*), at about 10^-3 s⁻¹. On TiN(100) that reaction may have an easier way than the one that is given, so the rate may be too low. On TiN(100) a reaction whose path wasn't found could be faster. On SiO₂ the precursor is taken up by reacting (O–H* + Ru(PhEt)(Et-chd) → O–Ru(PhEt)(Et-chd·H)*), at very roughly 10^-3 s⁻¹, or at very roughly 10^4 s⁻¹ if that product, which can fall back, is used up at once. On SiO₂ the top is approximate, so the rate is rough. On SiO₂ part of that reaction's way has no calculated top, so the rate may be too high. On SiO₂ that reaction may have an easier way than the one that is given, so the rate may be too low. Its calculated uptake is left undecided between the two by r²SCAN+rVV10 and rev-vdW-DF2, but at least tenfold faster on SiO₂ by optB88-vdW."}}, "run_times": {"about": "Measured hours of all the calculations that this pair draws on, most of which other records share. A card is a GPU.", "programs": ["dft", "dft", "PET-MAD-S 1.6.0", "simple-dftd3 1.7"], "r²SCAN+rVV10": {"core_hours": 2020.99, "card_hours": 2.01}, "rev-vdW-DF2": {"core_hours": 196.33}, "optB88-vdW": {"core_hours": 188.59}, "HSE06-D3(BJ)": {"core_hours": 2.65, "card_hours": 0.22}, "ωB97M-V": {"core_hours": 6.77, "card_hours": 0.53}, "searches, and other runs": {"core_hours": 796.17, "card_hours": 0.31}}}